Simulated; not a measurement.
{"formula": "P3N5", "space_group": "Imm2", "property": "lattice thermal conductivity", "of": {"temperature_K": 600}, "method": {"name": "the phonons' Boltzmann equation with three-phonon, four-phonon and isotope scattering, and wave-like tunnelling between branches, on forces from r²SCAN", "program": "The DFT code, phono3py 4.13 and FourPhonon 1.3, with our own scripts for the force constants", "known_error": "In our test of r²SCAN near 300 K on 44 crystals that are bonded in three dimensions, it lay typically 13% above single crystals' measured values and 50% above polycrystals', and one in ten was off by a factor of 2."}, "notes": ["The conductivity is a mean over directions, for the perfect lattice as it is at 0 K, whether or not that survives to this temperature.", "The force constants were fitted to the forces in 178 randomly displaced supercells, with Born charges found by perturbation theory with r²SCAN.", "The strongest bonds set the cubic forces' share, which says little of a loosely held atom.", "The carriers' medians are weighted by the heat that each mode carries, and that of the free path needn't be the product of the other two. These medians follow whichever modes still carry the heat, so more scattering can raise them.", "The carriers' speed along a direction is only its part that way, and the figures that name no direction are of the mean.", "Branches are counted from the lowest at each wavevector.", "The phonons' mesh has 1,254 wavevectors, and a listed mode's share of the heat is that of all its equivalent wavevectors together. The modes nearest Γ also stand for the longer waves that the mesh misses, so their shares, and those of the lowest frequencies, depend on the mesh.", "Tunnelling between branches is in the conductivity, and is left out of the shares of the heat and of the medians.", "The grains' walls are taken to scatter every phonon. The values by axis within one grain include tunnelling.", "An element's sites are numbered in the order in which the structure lists them.", "Wavevectors q are in the reciprocal axes of the conventional cell. After ≡ comes the shortest equivalent one.", "The remaining notes are on the crystal's structure and ground state.", "The measured crystal that matches it was made under high pressure, and may be only metastable at normal pressure.", "A real form can lie above another if it is made at high pressure or temperature. DFT can also misrank two forms, as r²SCAN puts rutile above anatase, and hcp Co above bcc.", "The gap in r²SCAN is typically 20 to 30% too narrow, by our tests."], "values": {"conductivity_W_per_m_K": 34, "conductivity_by_axis_W_per_m_K": {"a": 71, "b": 17, "c": 13}, "isotopically_pure_conductivity_W_per_m_K": 34, "conductivity_in_100_nm_grains_W_per_m_K": 23, "conductivity_by_axis_within_one_100_nm_grain_W_per_m_K": {"a": 51, "b": 9.8, "c": 8.0}, "frequency_below_which_heat_is_carried_in_100_nm_grains_cm-1": {"50%": 257, "90%": 542}, "percent_of_heat_by_the_lowest_three_branches_in_100_nm_grains": 55, "lattice_thermal_diffusivity_mm2_per_s": 9.5, "isochoric_heat_capacity_MJ_per_m3_K": 3.55, "heat_carriers": {"median_free_path_nm": 31, "median_speed_km_per_s": 6.1, "median_lifetime_ps": 3.6, "percent_of_heat_capacity_that_carries_half_the_heat": 2.0}, "heat_carriers_along_the_best_direction": {"median_speed_km_per_s": 6.2, "median_lifetime_ps": 3.0, "percent_of_heat_capacity_that_carries_half_the_heat": 2.1}, "heat_carriers_along_the_worst_direction": {"median_speed_km_per_s": 3.5, "median_lifetime_ps": 8.8, "percent_of_heat_capacity_that_carries_half_the_heat": 0.48}, "frequency_below_which_heat_is_carried_cm-1": {"50%": 201, "90%": 475}, "percent_of_heat_by_frequency_cm-1": {"0 to 100": 21, "100 to 200": 29, "200 to 300": 20, "300 to 400": 15, "400 to 500": 7, "500 to 600": 3, "600 to 700": 2, "over 700": 4}, "percent_of_heat_by_branch": {"1": 16, "2": 20, "3": 32, "4": 5, "5": 5, "6": 5, "7 to 24": 17}, "modes_that_carry_the_most_heat": [{"branch": 3, "at": "q = (1/19, 0, 0)", "equivalent_wavevectors": 2, "frequency_cm-1": 103, "speed_km_per_s": 15, "lifetime_ps": 30, "percent_of_heat": 2.9}, {"branch": 3, "at": "q = (1/19, 0, 1/11)", "equivalent_wavevectors": 4, "frequency_cm-1": 112, "speed_km_per_s": 14, "lifetime_ps": 18, "percent_of_heat": 2.8}, {"branch": 3, "at": "q = (1/19, 1/3, 1/11)", "equivalent_wavevectors": 8, "frequency_cm-1": 123, "speed_km_per_s": 12, "lifetime_ps": 11, "percent_of_heat": 2.6}, {"branch": 3, "at": "q = (1/19, 1/3, 0)", "equivalent_wavevectors": 4, "frequency_cm-1": 116, "speed_km_per_s": 13, "lifetime_ps": 14, "percent_of_heat": 2.2}, {"branch": 3, "at": "q = (0, 1/3, 0)", "equivalent_wavevectors": 2, "frequency_cm-1": 78, "speed_km_per_s": 8.7, "lifetime_ps": 41, "percent_of_heat": 1.9}, {"branch": 2, "at": "q = (1/19, 1/3, 0)", "equivalent_wavevectors": 4, "frequency_cm-1": 82, "speed_km_per_s": 7.3, "lifetime_ps": 30, "percent_of_heat": 1.5}, {"branch": 2, "at": "q = (1/19, 1/3, 1/11)", "equivalent_wavevectors": 8, "frequency_cm-1": 89, "speed_km_per_s": 6.7, "lifetime_ps": 20, "percent_of_heat": 1.5}, {"branch": 3, "at": "q = (0, 0, 1/11)", "equivalent_wavevectors": 2, "frequency_cm-1": 51, "speed_km_per_s": 7.1, "lifetime_ps": 51, "percent_of_heat": 1.2}], "heat_capacity_weighted_anharmonic_linewidth_percent_of_frequency": 1.2, "cubic_forces_at_classical_thermal_displacements_percent_of_harmonic": 13, "four_phonon_percent_of_heat_carrying_phonons_scattering": 5, "tunnelling_percent_of_conductivity": 2}, "structure": {"cell": {"a": 2.616, "b": 12.933, "c": 4.433}, "sites": [["P", "2a", 0, 0, 0], ["P", "4d", 0, 0.3176, 0.1532], ["N", "2b", 0, 0.5, 0.6971], ["N", "4d", 0, 0.1039, 0.7769], ["N", "4d", 0, 0.2249, 0.427]], "relaxed_in": "r²SCAN", "starting_structure": "a measured one from the Crystallography Open Database"}, "ground_state": {"method": "r²SCAN", "program": "dft", "energy_above_hull_meV_per_atom": 88, "magnetic_order": "none"}, "notes_on_the_results": {"notes": ["The conductivity would be 6% higher without four-phonon scattering, and 3% lower in the relaxation-time approximation.", "Our own correction for the longest sound waves, which phono3py's mesh samples poorly, gives 10% of the conductivity.", "By the fitted force constants, the lowest optical mode at Γ is 250 cm⁻¹, with 78% of its kinetic energy on N (56% on N3 and 14% on N2) and 22% on P (14% on P1); and the lowest mode of the waves that double the cell, at the zone-boundary point q = (0, 0, 1) ≡ (0, 1, 0), is 78 cm⁻¹, with 53% of its kinetic energy on P (43% on P2 and 11% on P1) and 47% on N (21% on N3 and 13% on N2). A mode can be low because its atoms are heavy, so these shares needn't show which atom is held most loosely.", "A separate calculation of its harmonic spectrum, by frozen waves, found no imaginary mode at its own wavevectors.", "The remaining notes are on the crystal's structure and ground state.", "The crystal lies 88 meV per atom above another structure of this formula, one from the Materials Project in space group C2/c."]}, "run_times": {"this_property": ["Drawing of randomly displaced supercells: 2 s on 4 vCPUs (AMD EPYC).", "r²SCAN single point, 182 runs: from 5 s (24 atoms, 12 k-points) to 16 s (40 atoms, 18 k-points) on 4 vCPUs (AMD EPYC), summing to 27 min.", "r²SCAN DFPT permittivity and Born charges with their ground state (8 atoms, 135 k-points, further k-points of its own for the field's response): 15 s on 4 vCPUs (AMD EPYC).", "phono3py and FourPhonon, phonon Boltzmann transport with three-phonon scattering and randomly sampled four-phonon processes, after a fit of force constants to given forces (8 atoms, 1,254 three-phonon q-points): 4.2 min on 16 vCPUs (AMD EPYC).", "Together these used 2.9 vCPU-hours."]}}